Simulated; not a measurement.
{"formula": "Zr2RuAl3", "space_group": "P6_3/mmc", "property": "Mössbauer parameters", "of": {"nucleus": "99Ru"}, "method": {"name": "r²SCAN", "program": "dft", "known_error": "In our tests its isomer shifts missed 11 measured ones by 0.06 mm/s on average, of a range of 1.9."}, "notes": ["The parameters are for atoms at rest. Velocities are for the γ ray of 89.4 keV. The coupling is eQVzz, for the excited level's tabulated quadrupole moment Q of +231 mb (Stone, IAEA, INDC(NDS)-0833, 2021).", "The hyperfine field rests on the calculated magnetic order, leaves out its orbital and dipolar parts, which can be as large, and isn't given as a value. In our tests on two oxides, with parallel spins, it was 0.9 and 2.9 times the measured one.", "The isomer shift is against Ru metal, from the density at the nucleus by a straight line that is fitted to the measured shifts of 11 sites. Four of those are complex ions, which we calculated in salts of our own choice. We haven't compared this nucleus's calculated couplings with measured ones.", "The gradients are those of the magnetic state, whose order, uneven filling of the orbitals or slight distortion can give a site a gradient or an asymmetry that the structure's symmetry forbids."], "caution": "The crystal's structure or ground state is in some doubt; see the notes after the results.", "values": {"sites": {"Ru": {"isomer_shift_mm_per_s": -0.17, "quadrupole_coupling_mm_per_s": 0.32, "Vzz_1e21_V_per_m2": 4.19, "asymmetry": 0, "Vzz_axis": "along c", "contact_hyperfine_field_T": null}}}, "structure": {"cell": {"a": 5.289, "c": 8.471}, "sites": [["Zr", "4f", "1/3", "2/3", 0.0565], ["Ru", "2a", 0, 0, 0], ["Al", "6h", 0.8341, 0.6682, 0.25]], "relaxed_in": "r²SCAN", "starting_structure": "a calculated one, made by putting other elements into a structure from the Materials Project or the Crystallography Open Database and relaxing it with the learned potential PET-OMat"}, "ground_state": {"method": "r²SCAN", "program": "dft", "energy_above_hull_meV_per_atom": 3, "magnetic_order": "ferromagnetic"}, "notes_on_the_results": {"notes": ["At Ru the calculation gives a contact hyperfine field of −5.4 T, counted as positive along the crystal's net spin moment.", "By Löwdin's projections, Ru's d orbitals hold 7.46 electrons, and dxy + dx²−y² − (dxz + dyz)/2 − dz² is −0.05, with z along the axis of Vzz. These counts move charge from anions to cations, so they compare only between sites with like neighbours, and to about 0.03 electron. A positive imbalance makes Vzz more positive, but uneven p orbitals, which aren't counted, often outweigh it.", "The remaining notes are on the crystal's structure and ground state.", "DFT often gives a metal weak moments that the real one lacks, so this one's may not be real."]}, "run_times": {"this_property": ["r²SCAN single point with electric field gradients, 2 runs (12 atoms, spin-polarised): 16 s (600 k-points) and 25 s (1,152 k-points) on 16 vCPUs (AMD EPYC).", "r²SCAN single point (12 atoms, 600 k-points, spin-polarised): 16 s on 16 vCPUs (AMD EPYC).", "Together these used 15 vCPU-minutes."]}}